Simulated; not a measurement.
{"formula": "Mg2Zr2Zn15", "space_group": "R-3m", "property": "electric field gradients and quadrupole couplings", "method": {"name": "r²SCAN", "program": "dft", "known_error": "In our tests on 74 crystals, 83 quadrupole couplings of various elements lay typically 10% from the measured ones, and within 25% four times in five, though small ones can be far off."}, "notes": ["The gradients are for atoms at rest. Vzz is the tensor's principal value of largest size. A coupling is the size of eQVzz/h, for the isotope's tabulated quadrupole moment Q (Stone, IAEA, INDC(NDS)-0833, 2021). A site's number counts its element's sites in the structure's order."], "caution": "Some of these results are doubtful; see the notes after them.", "structure": {"cell": {"a": 8.827, "c": 12.873}, "sites": [["Mg", "6c", 0, 0, 0.1061], ["Zr", "6c", 0, 0, 0.3444], ["Zn", "9d", 0.5, 0, 0.5], ["Zn", "18f", 0.3014, 0, 0], ["Zn", "18h", 0.1595, 0.8405, 0.4828]], "relaxed_in": "r²SCAN", "starting_structure": "a calculated one from the Alexandria database"}, "values": {"sites": {"Mg": {"Vzz_1e21_V_per_m2": -0.16, "asymmetry": 0.0, "isotope": "25Mg", "quadrupole_coupling_size_MHz": 0.76, "highest_NQR_line_MHz": 0.228}, "Zr": {"Vzz_1e21_V_per_m2": 0.99, "asymmetry": 0.0, "isotope": "91Zr", "quadrupole_coupling_size_MHz": 4.22, "highest_NQR_line_MHz": 1.27}, "Zn1": {"Vzz_1e21_V_per_m2": 0.83, "asymmetry": 0.18, "Vzz_axis": "at 81° to its shortest bond (to Zn)", "isotope": "67Zn", "quadrupole_coupling_size_MHz": 2.44, "highest_NQR_line_MHz": 0.728}, "Zn2": {"Vzz_1e21_V_per_m2": -2.1, "asymmetry": 0.6, "Vzz_axis": "at 42° to its shortest bond (to Zn)", "isotope": "67Zn", "quadrupole_coupling_size_MHz": 6.19, "highest_NQR_line_MHz": 1.75}, "Zn3": {"Vzz_1e21_V_per_m2": 1.93, "asymmetry": 0.74, "Vzz_axis": "along c", "isotope": "67Zn", "quadrupole_coupling_size_MHz": 5.7, "highest_NQR_line_MHz": 1.57}}}, "ground_state": {"method": "r²SCAN", "program": "dft", "energy_above_hull_meV_per_atom": 48, "magnetic_order": "none"}, "notes_on_the_results": {"notes": ["At Mg and Zr, a coarser mesh of k-points may change the gradient by up to a quarter, or by 0.04 × 10²¹ V/m² where it is small."]}, "run_times": {"this_property": ["r²SCAN single point with electric field gradients, 2 runs (19 atoms): 8 s (400 k-points) and 14 s (704 k-points) on 16 vCPUs (AMD EPYC)."]}}